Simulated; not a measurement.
{"property": "XPS core-level shifts at a defect", "host": "cuprite Cu₂O", "formula": "Cu2O", "space_group": "Pn-3m", "defect": "a vacancy of O next to an interstitial H", "symbol": "v_O–H_i(+1)", "charge": 1, "series": ["Core-level shifts of the host's atoms around an interstitial guest next to a vacancy of O in cuprite Cu₂O"], "method": "Every value is calculated by DFT, and not measured, in the plane-wave PAW program VASP 6.6.1. The cell has 120 sites, on a lattice from r²SCAN in our DFT code, with one mean-value k-point, a cutoff of 410 eV, a finer grid for the density than usual and the PAW files Cu, H and O. The start is the lowest state of this charge in an earlier search of many sites, shapes and spins, in r²SCAN and HSE06. Its relaxation is in the meta-GGA r²SCAN, as a closed shell. That state's bonds, charges and core levels are used to choose at most three atoms, within 5.5 Å of the defect. On that structure, r²SCAN, the screened hybrid HSE06 and the GGA PBEsol give each one's binding energy as the difference of two total energies (ΔSCF), without and with a whole core hole. Its electron leaves the cell, the valence electrons relax, and the atoms and the other core electrons are held. The hole has no spin, and there is no spin–orbit coupling. Such an energy holds a constant of the PAW file, so only its shift is given, from a reference in the same supercell. Our own code aligns each cell with the perfect one by its far atoms' core levels, and takes out the potential of a charged defect's images, as Kumagai and Oba's point charges (Phys. Rev. B 89, 195205) in the crystal's calculated static permittivity. Bader charges are from critic2, with the smooth valence density summed in the whole density's basins, so they can differ from all-electron ones. The warm-ups start from neutral atoms' density, which in a charged cell draws a harmless warning from VASP's mixer (BRMIX).", "definitions": "A positive shift is to a higher binding energy. It's that between two peaks of one sample, with one Fermi level, in the limit of few defects. A defect that moves the Fermi level also moves all the peaks together, which isn't counted. A charged defect's own potential is counted, with no screening by free carriers or by a nearby defect of the other sign. The initial-state part is from the Kohn–Sham core level in the ground state, and the screening part is the rest, which is negative where the electrons screen the hole better than at the reference. The final state is the one that an SCF with a closed shell reached, and there are no satellites, widths or intensities. Few atoms lie beside a dilute defect, so a shift doesn't show that its peak could be seen. A small v is a vacancy.", "lab_check": "This method missed its lab check, whose mark was a mean miss of 25%. On 36 shifts of a host's atom with one or two known bonds changed, r²SCAN's mean miss was 0.63 eV, or 56% of the measured shifts' mean size (59% in HSE06 and 52% in PBEsol). Of the 34 that were measured at 0.3 eV or more, it gave 33 the right sign and 1 almost no shift, but it gave the smaller shift of Si–H in silicon the wrong sign. All are lines of O, C, Si, Ge or As, so no metal's line was checked, and none was measured at a lone defect in a bulk crystal. They are of the same bond at a surface, at an interface or in a film, where its strain, screening and charge differ. Our shift was too large in 13 of the 14 where our defect was charged (mostly O–H), and too small in 15 of the 22 where it was neutral. On 6 shifts between two forms of a guest, mostly in heavily doped or implanted samples, r²SCAN's mean miss was 2.55 eV (89%), with every sign right. Most of that miss is from two shifts in SiO₂ between forms of opposite charge, which it made about 2.5 times too large.", "known_error": "In our tests in r²SCAN, a cell about twice as large moved 35 shifts at 16 charged defects by a mean 0.02 eV (1.5% of their mean size) and at most 0.08, and 12 shifts at 6 neutral ones by a mean 0.04 eV (6%) and at most 0.15, at a deep defect in silicon. A cutoff of 600 eV with harder PAW files for the light elements moved 20 shifts by a mean 0.01 eV (0.7%). Like atoms' core levels in the perfect cells differ by up to 0.04 eV, and mostly by under 0.01, so a shift of under 0.1 eV means little. Searching 61 defects again, with three times the random moves, found a lower state at 7 of their 183 stable charges (4%).", "notes": ["The H fills the vacancy, so this is simply H on that site.", "H has no core level."], "lines": [{"line": "Cu 2p", "atom": "Cu5", "which": "the Cu whose bonds the defect changes most, or one of several such, which is on or near a site of its own, 1.6 Å from the nearest part of the defect", "neighbours_in_r²SCAN": "1 H at 1.62 Å and 1 O at 1.90 Å", "Bader_charge_in_r²SCAN_e": 0.42, "against": "the line of Cu in the perfect crystal", "shift_eV": {"r²SCAN": 1.05, "HSE06": 1.27, "PBEsol": 0.98}, "agreement_between_methods": "The three methods agree on the sign. They span 0.29 eV, or 26% of their mean size.", "parts_in_r²SCAN_eV": {"initial_state": 0.97, "screening": 0.08}, "alignment_and_images_included_in_r²SCAN_eV": 0.41, "reference_sites_in_r²SCAN": [{"neighbours": "2 O at 1.84 Å", "Bader_charge_e": 0.55}]}, {"line": "O 1s", "atom": "O17", "which": "of the O at and around the defect, the one with the largest initial-state shift, which is on or near a site of its own, 3.6 Å from the nearest part of the defect", "neighbours_in_r²SCAN": "4 Cu at 1.84 to 1.85 Å", "Bader_charge_in_r²SCAN_e": -1.09, "against": "the line of O in the perfect crystal", "shift_eV": {"r²SCAN": 0.48, "HSE06": 0.56, "PBEsol": 0.46}, "agreement_between_methods": "The three methods agree on the sign. They span 0.10 eV, or 20% of their mean size.", "parts_in_r²SCAN_eV": {"initial_state": 0.54, "screening": -0.06}, "alignment_and_images_included_in_r²SCAN_eV": 0.38, "reference_sites_in_r²SCAN": [{"neighbours": "4 Cu at 1.84 Å", "Bader_charge_e": -1.1}]}], "structure_in_r²SCAN": {"shape": "One H lies on a 4-fold site of O, with 4 Cu at 1.62 Å.", "largest_force_eV_per_Å": 0.02, "triplet_above_the_closed_shell_at_this_structure_and_k_point_eV": 1.01, "nearest_and_most_shifted_atoms": {"columns": "atom, x, y and z (Å from the defect's middle), Bader charge (e), and initial-state shift (eV; Cu 2p and O 1s) from its own site in the perfect crystal, or for one of the defect's own atoms from its reference", "rows": ["H1 -0.002 0.000 0.000 -0.33 –", "Cu2 0.929 -0.923 -0.947 +0.42 +0.94", "Cu3 0.929 0.926 0.946 +0.42 +0.94", "Cu4 -0.955 -0.915 0.934 +0.42 +0.97", "Cu5 -0.952 0.918 -0.936 +0.42 +0.97", "Cu6 3.128 -1.028 1.029 +0.57 +0.69", "Cu7 -1.031 1.038 3.126 +0.57 +0.70", "Cu8 3.131 1.029 -1.031 +0.57 +0.70", "Cu9 -1.031 -1.041 -3.129 +0.57 +0.70", "Cu10 1.027 -1.028 3.135 +0.57 +0.71", "Cu11 1.028 1.028 -3.135 +0.57 +0.71", "Cu12 -3.139 1.032 1.026 +0.57 +0.70", "Cu13 1.027 -3.140 1.036 +0.57 +0.65", "Cu14 -3.142 -1.035 -1.027 +0.57 +0.69", "Cu15 1.029 3.144 -1.037 +0.57 +0.65", "Cu16 -1.040 3.143 1.029 +0.57 +0.65", "O17 2.102 2.106 -2.107 -1.09 +0.54"]}, "primitive_cell_Å": ["4.2470 0.0000 0.0000", "0.0000 4.2470 0.0000", "0.0000 0.0000 4.2470"], "supercell_matrix": [[-2, 1, 2], [2, -2, 1], [2, 1, 2]], "nearest_image_Å": 12.7}, "run_times": ["r²SCAN relaxation in VASP, with core levels and a triplet's single point (120 atoms): 731 s on 16 vCPUs (Intel Xeon).", "r²SCAN relaxation of the perfect cell in VASP, with core levels (120 atoms): 454 s on 16 vCPUs (AMD EPYC).", "r²SCAN single point in VASP, and its Bader charges in critic2, 2 runs (120 atoms): 458 to 535 s each on 16 vCPUs (AMD EPYC, Intel Xeon).", "r²SCAN single points without a core hole and with each, in VASP, from a semilocal warm-up, 3 runs (120 atoms): 741 to 904 s each on 16 vCPUs (AMD EPYC).", "HSE06 single point without a core hole, in VASP, from a semilocal warm-up, 2 runs (120 atoms): 1,581 to 2,066 s each on 16 vCPUs (AMD EPYC, Intel Xeon).", "HSE06 single point with a core hole, in VASP, from a semilocal warm-up, 4 runs (120 atoms): 1,105 to 2,310 s each on 16 vCPUs (AMD EPYC, Intel Xeon).", "PBEsol single points without a core hole and with each, in VASP, from a semilocal warm-up, 3 runs (120 atoms): 308 to 422 s each on 16 vCPUs (AMD EPYC, Intel Xeon).", "PBEsol single point without a core hole, in VASP, from a semilocal warm-up (120 atoms): 175 s on 16 vCPUs (AMD EPYC)."]}